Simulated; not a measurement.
{"subject": "Diffusion of Si in place of Ti, with one Ti vacancy, along the Σ3 (112)[1-10] symmetric tilt boundary of TiN (rock salt)", "series": ["Vacancies, alone or with a guest, diffusing along the Σ3 (112)[1-10] symmetric tilt boundary of TiN (rock salt), in which the moving element changes", "Diffusion of Si in place of Ti, with one Ti vacancy, along grain boundaries of TiN (rock salt), in which the boundary changes"], "method": "Plane-wave PAW r²SCAN, at a cutoff of 510 eV, with no spin–orbit coupling, zero-point energy, tunnelling or entropy. The periodic cell has 240 sites and one defect, 9.5 Å from its images. Its size is fixed, as are the atoms at its second boundary, 13.4 Å away. The perfect crystal's cell has 128 sites, and meshes that are about as dense. A learned potential proposed the defect's forms and the hops between them, some of several atoms at once, within about 4.5 Å of the boundary. An optimiser of ours then relaxed on r²SCAN's forces the forms that might be lowest, and the forms and saddles of the lowest routes, aiming at 0.03 eV/Å, on 4 k-points and with a Gaussian smearing of 0.25 eV. Those runs had no spin. It passed by those of the host's hops that the potential, corrected by the case's DFT results, put about 0.3 eV or more under their route's top. For some lesser hop it found only a path that stays under the route's top, and no saddle. Hops in which atoms pass from site to site in a ring round the cell were left out. Each relaxed hop was traced from end to end, in steps that move no atom by more than about 1 Å, so a short one may have no points but its ends and its top. No frequencies were calculated. Each energy is a single point on 24 k-points, with a search for lower electronic states, extrapolated from a smearing of 0.15 eV. There the program solves a few k-points and interpolates to the rest, and the search's trials take a coarser mesh. The other methods are such single points on r²SCAN's deciding structures, on 24 k-points, scaled to their own volume of TiN: PBEsol (480 eV, lengths × 0.9931) and RPBE (480 eV, lengths × 1.01). Lengths, charges and moments are r²SCAN's. A route is a chain of hops that carries Si on without end, at least partly along the named direction, and its migration barrier is its highest point over that defect's lowest form. A guest and its vacancy or extra atom travel together, within about half the cell's width, so routes on which they part are left out. Of the host's atoms only Ti was sent from site to site, so forms and routes with antisites weren't sought, though any that turned up count. They could raise or lower the barrier. Each migration barrier counts from the lowest state in its own cell, so where the boundary binds the mover it can have a higher one than the crystal and still carry more.", "known_errors": "In random cases without a gap, a second search, twice as hard and on another potential, changed the easiest direction's value by 0.03 eV on average (2% of the mean value), and by over 0.1 eV in 4 of 32, and the other direction's by 0.02 eV on average (1% of the mean value), and by over 0.1 eV in 3 of 32. In tests, mostly of metals' grain boundaries, a new search in a cell of about twice the area changed the easiest direction's value by 0.15 eV on average (8% of the mean value), and by over 0.1 eV in 7 of 12, and the other direction's by 0.13 eV on average (6% of the mean value), and by over 0.1 eV in 3 of 11. One ordered boundary or interface at 0 K isn't a real one, which is more disordered and has many routes.", "lab_check": "Too few measurements could be compared to pass or fail our migration barriers in conducting compounds. The mean error of r²SCAN was 1.56 eV for 3 loosely measured activation energies of guests in films of TiN (205% of their size, with all of ours too high). Such measurements disagree widely, and a film may have open gaps between its grains.", "clean_boundary": {"method": "r²SCAN", "crystal": "rock salt", "sigma": 3, "disorientation_deg": 60.0, "energy_J_m2": 2.389, "excess_volume_A": 0.42, "roomiest_hole_radius_A": 1.92, "roomiest_hole_radius_in_the_bulk_A": 1.83, "repeat_in_coincidence_cells": 1, "found_by": "A search of 555 trials on interatomic potentials, ranked by the learned PET-MAD, varied the grains' slide, the boundary's number of atoms and its repeat, at the crystal's composition. r²SCAN relaxed the lowest candidates, and this is the lowest of those that ended soundly, or the simplest that ties with it."}, "in_the_perfect_crystal": [{"defect": "Si in place of Ti, with one Ti vacancy", "searched": {"PET-MAD": {"starts": 20, "forms": 7, "paths": 37}, "r²SCAN": {"forms": 3, "paths": 2}}, "forms": [{"form": "A", "Si": {"neighbours_A": {"N": [1.85, 1.93, 1.97, 1.98, 1.98, 1.98]}, "next_atom_beyond_those_A": 3.0, "Voronoi_volume_A3": 7.4, "from_the_nearest_Ti_site_A": 0.01, "Bader_charge_e": 3.08}, "emptiest_Ti_site_before_it_was_emptied": {"neighbours_A": {"N": [2.12, 2.12, 2.12, 2.12, 2.12, 2.12]}, "next_atom_beyond_those_A": 2.99, "Voronoi_volume_A3": 9.5}, "nearest_atom_to_that_site_now_A": 2.16, "Si_to_that_A": 4.23, "over_the_lowest_form_eV": {"r²SCAN": 0.0}}, {"form": "B", "Si": {"neighbours_A": {"N": [1.86, 1.86, 1.95, 1.95, 2.11, 2.14]}, "next_atom_beyond_those_A": 2.9, "Voronoi_volume_A3": 7.7, "from_the_nearest_Ti_site_A": 0.18, "Bader_charge_e": 3.04}, "emptiest_Ti_site_before_it_was_emptied": {"neighbours_A": {"N": [2.12, 2.12, 2.12, 2.12, 2.12, 2.12]}, "next_atom_beyond_those_A": 2.99, "Voronoi_volume_A3": 9.5}, "nearest_atom_to_that_site_now_A": 2.17, "Si_to_that_A": 2.82, "over_the_lowest_form_eV": {"r²SCAN": 0.41}}], "main_hops": [{"hop": 1, "between_forms": ["B", "B"], "atoms_that_move_A": [["Ti", 2.9]], "Ti_at_the_top": {"neighbours_A": {"N": [1.83, 1.94, 2.07, 2.07]}, "next_atom_beyond_those_A": 2.4, "Voronoi_volume_A3": 10.8, "Bader_charge_e": 1.82}, "top_over_its_two_ends_eV": {"r²SCAN": [3.29, 3.29]}, "top_over_the_lowest_form_eV": {"r²SCAN": 3.7}}], "lowest_route_in_any_direction": {"hops_in_a_repeat": 5, "repeat_A": 3.0, "highest_hop": 1, "migration_barrier_eV": {"r²SCAN": 3.7, "PBEsol": 3.97, "RPBE": 3.32}}}], "at_the_boundary": [{"defect": "Si in place of Ti, with one Ti vacancy", "searched": {"PET-MAD": {"starts": 131, "forms": 168, "paths": 1058}, "r²SCAN": {"forms": 32, "paths": 21, "further_tops_looked_at": 22}}, "forms": [{"form": "A", "Si": {"height_A": 1.32, "neighbours_A": {"N": [1.77, 1.82, 1.84]}, "next_atom_beyond_those_A": 2.46, "Voronoi_volume_A3": 9.8, "from_the_nearest_Ti_site_A": 0.35, "Bader_charge_e": 1.94}, "emptiest_Ti_site_before_it_was_emptied": {"height_A": 1.25, "neighbours_A": {"N": [2.0, 2.05, 2.05, 2.2, 2.2], "Ti": [2.5]}, "next_atom_beyond_those_A": 2.86, "Voronoi_volume_A3": 10.4}, "nearest_atom_to_that_site_now_A": 1.98, "Si_to_that_A": 2.98, "over_the_lowest_form_eV": {"r²SCAN": 0.0}}, {"form": "B", "Si": {"height_A": 0.0, "neighbours_A": {"N": [1.77, 1.77]}, "next_atom_beyond_those_A": 2.83, "Voronoi_volume_A3": 12.6, "from_the_nearest_Ti_site_A": 1.26, "Bader_charge_e": 1.78}, "emptiest_Ti_site_before_it_was_emptied": {"height_A": 1.25, "neighbours_A": {"N": [2.0, 2.05, 2.05, 2.2, 2.2], "Ti": [2.5]}, "next_atom_beyond_those_A": 2.86, "Voronoi_volume_A3": 10.4}, "nearest_atom_to_that_site_now_A": 1.26, "Si_to_that_A": 1.26, "over_the_lowest_form_eV": {"r²SCAN": 0.13}}, {"form": "C", "Si": {"height_A": 1.33, "neighbours_A": {"N": [1.78, 1.78, 1.79, 1.93]}, "next_atom_beyond_those_A": 2.62, "Voronoi_volume_A3": 8.6, "from_the_nearest_Ti_site_A": 0.54, "Bader_charge_e": 3.04}, "emptiest_Ti_site_before_it_was_emptied": {"height_A": 1.25, "neighbours_A": {"N": [2.0, 2.05, 2.05, 2.2, 2.2], "Ti": [2.5]}, "next_atom_beyond_those_A": 2.86, "Voronoi_volume_A3": 10.4}, "nearest_atom_to_that_site_now_A": 1.98, "Si_to_that_A": 5.12, "over_the_lowest_form_eV": {"r²SCAN": 1.21}}, {"form": "D", "Si": {"height_A": 1.27, "neighbours_A": {"N": [1.82, 1.85, 1.93, 1.94]}, "next_atom_beyond_those_A": 2.47, "Voronoi_volume_A3": 9.1, "from_the_nearest_Ti_site_A": 0.26, "Bader_charge_e": 2.25}, "emptiest_Ti_site_before_it_was_emptied": {"height_A": 1.82, "neighbours_A": {"N": [2.04, 2.04, 2.14, 2.14, 2.2, 2.32]}, "next_atom_beyond_those_A": 2.91, "Voronoi_volume_A3": 10.0}, "nearest_atom_to_that_site_now_A": 2.18, "Si_to_that_A": 4.29, "over_the_lowest_form_eV": {"r²SCAN": 1.31}}, {"form": "E", "Si": {"height_A": 0.5, "neighbours_A": {"N": [1.75, 1.75, 1.82]}, "next_atom_beyond_those_A": 2.39, "Voronoi_volume_A3": 10.1, "from_the_nearest_Ti_site_A": 1.43, "Bader_charge_e": 2.84}, "emptiest_Ti_site_before_it_was_emptied": {"height_A": 0.0, "neighbours_A": {"N": [2.17, 2.17, 2.17, 2.17, 2.34, 2.34]}, "next_atom_beyond_those_A": 2.91, "Voronoi_volume_A3": 11.7}, "nearest_atom_to_that_site_now_A": 1.8, "Si_to_that_A": 1.8, "over_the_lowest_form_eV": {"r²SCAN": 1.32}}, {"form": "F", "Si": {"height_A": 0.11, "neighbours_A": {"N": [1.71, 1.74, 1.78, 1.79]}, "next_atom_beyond_those_A": 2.6, "Voronoi_volume_A3": 8.4, "from_the_nearest_Ti_site_A": 2.18, "Bader_charge_e": 3.06}, "emptiest_Ti_site_before_it_was_emptied": {"height_A": 1.82, "neighbours_A": {"N": [2.04, 2.04, 2.14, 2.14, 2.2, 2.32]}, "next_atom_beyond_those_A": 2.91, "Voronoi_volume_A3": 10.0}, "nearest_atom_to_that_site_now_A": 2.04, "Si_to_that_A": 2.18, "over_the_lowest_form_eV": {"r²SCAN": 1.44}}, {"form": "G", "Si": {"height_A": 0.0, "neighbours_A": {"N": [1.7, 1.71, 1.76, 1.77]}, "next_atom_beyond_those_A": 2.61, "Voronoi_volume_A3": 7.9, "from_the_nearest_Ti_site_A": 2.35, "Bader_charge_e": 3.11}, "emptiest_Ti_site_before_it_was_emptied": {"height_A": 0.0, "neighbours_A": {"N": [2.17, 2.17, 2.17, 2.17, 2.34, 2.34]}, "next_atom_beyond_those_A": 2.91, "Voronoi_volume_A3": 11.7}, "nearest_atom_to_that_site_now_A": 2.28, "Si_to_that_A": 2.73, "over_the_lowest_form_eV": {"r²SCAN": 1.9}}], "main_hops": [{"hop": 1, "between_forms": ["D", "B"], "atoms_that_move_A": [["Ti", 2.76], ["Si", 1.32]], "Si_at_the_top": {"height_A": 1.26, "neighbours_A": {"N": [1.81, 1.86, 1.87]}, "next_atom_beyond_those_A": 2.19, "Voronoi_volume_A3": 10.1, "Bader_charge_e": 2.13}, "top_over_its_two_ends_eV": {"r²SCAN": [1.61, 2.8]}, "top_over_the_lowest_form_eV": {"r²SCAN": 2.93}}, {"hop": 2, "between_forms": ["C", "E"], "atoms_that_move_A": [["Ti", 3.24], ["Si", 1.06]], "Si_at_the_top": {"height_A": 0.39, "neighbours_A": {"N": [1.74, 1.8, 1.84, 1.89]}, "next_atom_beyond_those_A": 2.56, "Voronoi_volume_A3": 9.5, "Bader_charge_e": 3.04}, "top_over_its_two_ends_eV": {"r²SCAN": [2.75, 2.64]}, "top_over_the_lowest_form_eV": {"r²SCAN": 3.96}}, {"hop": 3, "between_forms": ["G", "F"], "atoms_that_move_A": [["Ti", 2.92]], "Ti_at_the_top": {"height_A": 0.93, "neighbours_A": {"N": [1.78, 2.07, 2.08]}, "next_atom_beyond_those_A": 2.35, "Voronoi_volume_A3": 11.5, "Bader_charge_e": 1.92}, "top_over_its_two_ends_eV": {"r²SCAN": [2.46, 2.92]}, "top_over_the_lowest_form_eV": {"r²SCAN": 4.36}}], "lowest_route_along_[1-10]": {"hops_in_a_repeat": 9, "repeat_A": {"[1-10]": 2.99, "[11-1]": 0.0}, "highest_hop": 1, "migration_barrier_eV": {"r²SCAN": 2.93, "PBEsol": 2.83, "RPBE": 2.48}}, "lowest_route_along_[11-1]": {"hops_in_a_repeat": 18, "repeat_A": {"[1-10]": 0.0, "[11-1]": 7.33}, "highest_hop": 3, "migration_barrier_eV": {"r²SCAN": 4.36, "PBEsol": 4.64, "RPBE": 3.76}}}], "result": {"in the perfect crystal": {"migration_barrier_eV": {"r²SCAN": 3.7, "PBEsol": 3.97, "RPBE": 3.32}}, "along [1-10]": {"migration_barrier_eV": {"r²SCAN": 2.93, "PBEsol": 2.83, "RPBE": 2.48}}, "along [11-1]": {"migration_barrier_eV": {"r²SCAN": 4.36, "PBEsol": 4.64, "RPBE": 3.76}}, "segregation_energy_eV_negative_if_bound": {"r²SCAN": -1.5, "PBEsol": -1.28, "RPBE": -1.26}, "easiest_top_over_the_lowest_state_in_the_perfect_crystal_eV": {"r²SCAN": 1.43, "PBEsol": 1.55, "RPBE": 1.22}, "easiest_direction_less_the_perfect_crystal_eV": {"r²SCAN": -0.78, "PBEsol": -1.14, "RPBE": -0.83}, "agreement": "The methods agree on the sign. In r²SCAN, PBEsol and RPBE the migration barrier is lower along the boundary. They span 0.36 eV, or 32% of the largest.", "with_the_segregation_energy_counted": {"about": "That difference plus the segregation energy is the change in the activation energy of the flux that this defect carries, while it's dilute and in equilibrium with the perfect crystal. A strongly bound one soon fills its sites, and then gains less. Another defect may carry more.", "easiest_direction_less_the_perfect_crystal_eV": {"r²SCAN": -2.27, "PBEsol": -2.42, "RPBE": -2.1}, "agreement": "The methods agree on the sign. In r²SCAN, PBEsol and RPBE that flux has a lower activation energy along the boundary. They span 0.32 eV, or 13% of the largest."}, "log10_rates": {"about": "The common logarithm of (kT/h) exp(−E/kT), per second, with that migration barrier as E. The prefactor is assumed, and entropies and correlation are left out, so it may be off by a few powers of ten. It's for a defect that is already there.", "at_100_C": {"easiest direction": {"r²SCAN": -26.7, "PBEsol": -25.3, "RPBE": -20.6, "spread": 6.1}, "perfect crystal": {"r²SCAN": -37.1, "PBEsol": -40.7, "RPBE": -31.9, "spread": 8.8}}, "at_400_C": {"easiest direction": {"r²SCAN": -8.8, "PBEsol": -8.0, "RPBE": -5.4, "spread": 3.4}, "perfect crystal": {"r²SCAN": -14.6, "PBEsol": -16.6, "RPBE": -11.7, "spread": 4.9}}}}, "structures": {"of": "Si in place of Ti, with one Ti vacancy, at the boundary, relaxed in r²SCAN", "cell_A": [[5.9852, 7.3304, 0.0], [-5.9852, 7.3304, 0.0], [0.0, 0.0, 26.7566]], "boundary_at_z_A": 13.38, "symbols": "N N N N N N N N N N N N N N N N N N N N Ti Ti Ti Ti Ti Ti Ti Ti Ti Ti Ti Ti Ti Ti Ti Ti Ti Ti Ti Ti N N N N N N N N N N N N N N N N N N N N N N N N N N N N N N N N N N N N N N N N N N N N N N N N N N N N N N N N N N N N N N N N N N N N N N N N N N N N N N N N N N N N N N N N N N N N N N N N N N N N Ti Ti Ti Ti Ti Ti Ti Ti Ti Ti Ti Ti Ti Ti Ti Ti Ti Ti Ti Ti Ti Ti Ti Ti Ti Ti Ti Ti Ti Ti Ti Ti Ti Ti Ti Ti Ti Ti Ti Ti Ti Ti Ti Ti Ti Ti Ti Ti Ti Ti Ti Ti Ti Ti Ti Ti Ti Ti Ti Ti Ti Ti Ti Ti Ti Ti Ti Ti Ti Ti Ti Ti Ti Ti Ti Ti Ti Ti Ti Ti Ti Ti Ti Ti Ti Ti Ti Ti Ti Ti Ti Ti Ti Ti Ti Ti Ti Ti Si", "lowest_form_A": [[-2.24, 7.58, 0.0], [-0.75, 12.22, 1.2], [-2.24, 9.83, 1.9], [-2.24, 9.83, 24.85], [-0.75, 12.22, 25.56], [0.75, 0.25, 0.0], [2.24, 4.88, 1.2], [0.75, 2.5, 1.9], [0.75, 2.5, 24.85], [2.24, 4.88, 25.56], [0.75, 7.58, 0.0], [2.24, 12.22, 1.2], [0.75, 9.83, 1.9], [0.75, 9.83, 24.85], [2.24, 12.22, 25.56], [3.74, 7.58, 0.0], [5.24, 12.22, 1.2], [3.74, 9.83, 1.9], [3.74, 9.83, 24.85], [5.24, 12.22, 25.56], [-2.24, 11.2, 0.0], [-0.75, 8.59, 1.25], [-2.24, 13.46, 1.82], [-2.24, 13.46, 24.94], [-0.75, 8.59, 25.5], [0.75, 3.87, 0.0], [2.24, 1.26, 1.25], [0.75, 6.13, 1.82], [0.75, 6.13, 24.94], [2.24, 1.26, 25.5], [0.75, 11.2, 0.0], [2.24, 8.59, 1.25], [0.75, 13.46, 1.82], [0.75, 13.46, 24.94], [2.24, 8.59, 25.5], [3.74, 11.2, 0.0], [5.24, 8.59, 1.25], [3.74, 13.46, 1.82], [3.74, 13.46, 24.94], [5.24, 8.59, 25.5], [-0.75, 14.64, 2.8], [-2.24, 12.23, 3.66], [-0.75, 9.77, 4.56], [-2.24, 14.65, 5.42], [-0.74, 12.22, 6.25], [-2.24, 9.75, 7.15], [-0.73, 7.3, 8.01], [-2.24, 12.19, 8.86], [-0.73, 9.71, 9.72], [-2.22, 7.32, 10.61], [-0.79, 12.17, 11.49], [-2.21, 9.74, 12.18], [-0.63, 14.54, 13.41], [-2.26, 9.81, 14.57], [-0.76, 12.2, 15.23], [-2.26, 7.38, 16.17], [-0.76, 9.78, 17.01], [-2.26, 12.24, 17.89], [-0.75, 7.35, 18.75], [-2.25, 9.79, 19.6], [-0.76, 12.25, 20.5], [-2.25, 14.68, 21.34], [-0.75, 9.79, 22.2], [-2.25, 12.25, 23.1], [-0.75, 14.65, 23.95], [2.25, 7.31, 2.8], [0.75, 4.9, 3.66], [2.24, 2.44, 4.56], [0.75, 7.31, 5.42], [2.24, 4.88, 6.26], [0.75, 2.42, 7.16], [2.25, -0.02, 8.0], [0.76, 4.85, 8.9], [2.25, 2.39, 9.75], [0.74, -0.01, 10.61], [2.35, 4.78, 11.45], [0.76, 2.43, 12.2], [2.22, 7.31, 13.49], [0.75, 2.48, 14.57], [2.23, 4.89, 15.15], [0.74, 0.04, 16.17], [2.24, 2.47, 17.0], [0.75, 4.91, 17.88], [2.24, 0.03, 18.77], [0.74, 2.46, 19.6], [2.24, 4.92, 20.49], [0.75, 7.34, 21.34], [2.24, 2.46, 22.2], [0.75, 4.92, 23.1], [2.24, 7.32, 23.95], [2.24, 14.64, 2.8], [0.75, 12.23, 3.66], [2.24, 9.77, 4.56], [0.75, 14.65, 5.41], [2.25, 12.22, 6.25], [0.76, 9.75, 7.14], [2.25, 7.3, 8.03], [0.75, 12.19, 8.85], [2.25, 9.72, 9.72], [0.76, 7.34, 10.61], [2.25, 12.12, 11.49], [0.75, 9.74, 12.19], [2.24, 14.4, 13.35], [0.73, 9.82, 14.58], [2.24, 12.19, 15.29], [0.74, 7.34, 16.07], [2.24, 9.78, 17.02], [0.74, 12.24, 17.91], [2.24, 7.34, 18.73], [0.74, 9.78, 19.6], [2.24, 12.24, 20.5], [0.74, 14.68, 21.34], [2.24, 9.79, 22.2], [0.75, 12.24, 23.1], [2.24, 14.65, 23.96], [5.24, 14.64, 2.8], [3.74, 12.22, 3.67], [5.24, 9.77, 4.57], [3.74, 14.65, 5.42], [5.24, 12.21, 6.26], [3.74, 9.76, 7.16], [5.23, 7.32, 8.02], [3.75, 12.19, 8.86], [5.24, 9.72, 9.77], [3.72, 7.12, 10.86], [5.2, 12.1, 11.5], [3.7, 9.71, 12.18], [5.13, 14.55, 13.43], [3.74, 9.82, 14.58], [5.23, 12.21, 15.2], [3.74, 7.38, 16.13], [5.24, 9.8, 17.01], [3.74, 12.24, 17.91], [5.23, 7.35, 18.75], [3.74, 9.78, 19.6], [5.24, 12.25, 20.5], [3.74, 14.68, 21.34], [5.24, 9.79, 22.2], [3.74, 12.25, 23.1], [5.24, 14.65, 23.95], [-0.75, 11.0, 2.79], [-2.24, 8.55, 3.71], [-0.75, 13.46, 4.5], [-2.25, 10.99, 5.42], [-0.74, 8.55, 6.26], [-2.24, 13.4, 7.15], [-0.75, 10.98, 7.96], [-2.22, 8.47, 8.9], [-0.74, 13.4, 9.68], [-2.21, 10.85, 10.52], [-0.72, 8.4, 11.68], [-0.73, 10.8, 13.39], [-2.25, 13.46, 14.48], [-0.78, 8.57, 15.19], [-2.25, 11.04, 16.14], [-0.78, 13.47, 17.03], [-2.25, 8.56, 17.86], [-0.76, 11.02, 18.77], [-2.25, 13.45, 19.61], [-0.75, 8.58, 20.48], [-2.25, 11.01, 21.33], [-0.75, 13.47, 22.25], [-2.24, 8.57, 23.05], [-0.75, 11.01, 23.97], [2.24, 3.67, 2.79], [0.75, 1.22, 3.71], [2.24, 6.13, 4.5], [0.75, 3.66, 5.43], [2.25, 1.23, 6.28], [0.75, 6.08, 7.18], [2.25, 3.65, 8.01], [0.76, 1.19, 8.94], [2.17, 6.09, 9.76], [0.7, 3.71, 10.69], [2.26, 1.18, 11.58], [2.26, 3.47, 13.41], [0.7, 6.23, 14.33], [2.23, 1.25, 15.23], [0.74, 3.74, 16.1], [2.23, 6.12, 16.95], [0.73, 1.25, 17.86], [2.24, 3.7, 18.76], [0.74, 6.12, 19.6], [2.24, 1.25, 20.48], [0.75, 3.68, 21.32], [2.24, 6.14, 22.25], [0.75, 1.24, 23.05], [2.24, 3.68, 23.97], [2.25, 11.0, 2.78], [0.75, 8.55, 3.69], [2.25, 13.45, 4.5], [0.75, 10.98, 5.44], [2.24, 8.52, 6.28], [0.75, 13.42, 7.14], [2.23, 10.99, 7.97], [0.75, 8.57, 8.88], [2.26, 13.4, 9.71], [0.78, 10.92, 10.59], [2.19, 8.32, 11.82], [0.8, 13.39, 12.14], [2.24, 10.79, 13.36], [0.75, 13.44, 14.62], [2.26, 8.57, 15.2], [0.74, 11.03, 16.15], [2.24, 13.46, 17.08], [0.74, 8.57, 17.86], [2.24, 11.01, 18.77], [0.74, 13.45, 19.62], [2.24, 8.58, 20.48], [0.74, 11.0, 21.32], [2.24, 13.48, 22.26], [0.75, 8.56, 23.05], [2.24, 11.01, 23.97], [5.24, 11.0, 2.79], [3.74, 8.56, 3.7], [5.24, 13.45, 4.5], [3.75, 10.97, 5.44], [5.24, 8.53, 6.3], [3.74, 13.41, 7.13], [5.26, 10.99, 8.02], [3.72, 8.57, 8.85], [5.29, 13.41, 9.78], [3.7, 10.9, 10.61], [5.25, 8.48, 11.7], [3.78, 13.34, 12.13], [5.2, 10.82, 13.38], [3.72, 13.44, 14.62], [5.24, 8.54, 15.15], [3.73, 11.02, 16.15], [5.25, 13.46, 17.01], [3.74, 8.57, 17.86], [5.23, 11.03, 18.76], [3.74, 13.45, 19.62], [5.23, 8.58, 20.48], [3.74, 11.01, 21.32], [5.24, 13.47, 22.25], [3.74, 8.56, 23.05], [5.24, 11.01, 23.97], [-2.27, 13.06, 12.06]], "top_of_the_easiest_route_A": [[-2.24, 7.58, 0.0], [-0.75, 12.22, 1.2], [-2.24, 9.83, 1.9], [-2.24, 9.83, 24.85], [-0.75, 12.22, 25.56], [0.75, 0.25, 0.0], [2.24, 4.88, 1.2], [0.75, 2.5, 1.9], [0.75, 2.5, 24.85], [2.24, 4.88, 25.56], [0.75, 7.58, 0.0], [2.24, 12.22, 1.2], [0.75, 9.83, 1.9], [0.75, 9.83, 24.85], [2.24, 12.22, 25.56], [3.74, 7.58, 0.0], [5.24, 12.22, 1.2], [3.74, 9.83, 1.9], [3.74, 9.83, 24.85], [5.24, 12.22, 25.56], [-2.24, 11.2, 0.0], [-0.75, 8.59, 1.25], [-2.24, 13.46, 1.82], [-2.24, 13.46, 24.94], [-0.75, 8.59, 25.5], [0.75, 3.87, 0.0], [2.24, 1.26, 1.25], [0.75, 6.13, 1.82], [0.75, 6.13, 24.94], [2.24, 1.26, 25.5], [0.75, 11.2, 0.0], [2.24, 8.59, 1.25], [0.75, 13.46, 1.82], [0.75, 13.46, 24.94], [2.24, 8.59, 25.5], [3.74, 11.2, 0.0], [5.24, 8.59, 1.25], [3.74, 13.46, 1.82], [3.74, 13.46, 24.94], [5.24, 8.59, 25.5], [-0.75, 14.64, 2.8], [-2.25, 12.23, 3.65], [-0.76, 9.77, 4.54], [-2.26, 14.64, 5.4], [-0.76, 12.21, 6.24], [-2.26, 9.74, 7.13], [-0.78, 7.3, 7.96], [-2.27, 12.18, 8.83], [-0.77, 9.73, 9.73], [-2.28, 7.32, 10.58], [-0.86, 12.21, 11.54], [-2.27, 9.77, 12.18], [-0.7, 14.55, 13.34], [-2.23, 9.84, 14.58], [-0.68, 12.2, 15.3], [-2.22, 7.36, 16.17], [-0.72, 9.79, 17.02], [-2.22, 12.25, 17.89], [-0.72, 7.36, 18.77], [-2.22, 9.8, 19.61], [-0.73, 12.25, 20.5], [-2.23, 14.68, 21.35], [-0.74, 9.8, 22.2], [-2.24, 12.25, 23.11], [-0.74, 14.65, 23.96], [2.24, 7.31, 2.8], [0.74, 4.9, 3.65], [2.23, 2.44, 4.55], [0.73, 7.31, 5.4], [2.22, 4.88, 6.23], [0.73, 2.41, 7.14], [2.22, -0.03, 7.97], [0.72, 4.85, 8.83], [2.21, 2.4, 9.73], [0.72, -0.02, 10.59], [2.26, 4.83, 11.48], [0.72, 2.43, 12.19], [2.08, 7.04, 13.09], [0.81, 2.51, 14.59], [2.24, 4.93, 15.24], [0.8, 0.04, 16.2], [2.28, 2.48, 17.02], [0.78, 4.93, 17.92], [2.27, 0.02, 18.79], [0.77, 2.47, 19.63], [2.26, 4.92, 20.5], [0.76, 7.35, 21.35], [2.26, 2.47, 22.21], [0.76, 4.92, 23.11], [2.25, 7.32, 23.96], [2.24, 14.64, 2.8], [0.74, 12.23, 3.65], [2.23, 9.77, 4.55], [0.74, 14.64, 5.4], [2.23, 12.21, 6.24], [0.72, 9.74, 7.13], [2.22, 7.31, 7.98], [0.72, 12.18, 8.84], [2.21, 9.71, 9.73], [0.7, 7.31, 10.55], [2.21, 12.12, 11.46], [0.72, 9.74, 12.19], [2.25, 14.39, 13.35], [0.66, 9.86, 14.57], [2.26, 12.16, 15.28], [0.73, 7.34, 16.17], [2.27, 9.83, 17.12], [0.77, 12.23, 17.93], [2.27, 7.36, 18.76], [0.77, 9.79, 19.62], [2.26, 12.25, 20.54], [0.76, 14.68, 21.36], [2.26, 9.8, 22.21], [0.75, 12.25, 23.11], [2.25, 14.66, 23.96], [5.23, 14.64, 2.8], [3.73, 12.22, 3.66], [5.23, 9.77, 4.55], [3.72, 14.65, 5.4], [5.22, 12.21, 6.24], [3.72, 9.74, 7.14], [5.21, 7.31, 8.0], [3.71, 12.18, 8.83], [5.2, 9.71, 9.74], [3.71, 7.13, 10.78], [5.18, 12.1, 11.46], [3.71, 9.72, 12.19], [5.2, 14.38, 13.33], [3.83, 9.67, 14.6], [5.25, 12.19, 15.28], [3.84, 7.36, 16.23], [5.27, 9.81, 17.08], [3.75, 12.22, 17.93], [5.26, 7.35, 18.77], [3.76, 9.8, 19.64], [5.25, 12.25, 20.51], [3.76, 14.68, 21.36], [5.25, 9.8, 22.21], [3.75, 12.25, 23.11], [5.24, 14.66, 23.96], [-0.75, 11.0, 2.78], [-2.25, 8.55, 3.7], [-0.76, 13.45, 4.49], [-2.26, 10.98, 5.41], [-0.76, 8.54, 6.25], [-2.26, 13.39, 7.12], [-0.77, 10.98, 7.97], [-2.27, 8.5, 8.88], [-0.77, 13.4, 9.68], [-2.27, 10.89, 10.52], [-0.79, 8.52, 11.57], [-0.76, 10.83, 13.4], [-2.45, 14.59, 14.28], [-0.68, 8.62, 15.26], [-2.22, 11.15, 16.09], [-0.73, 13.44, 17.05], [-2.21, 8.56, 17.87], [-0.72, 11.01, 18.76], [-2.22, 13.46, 19.6], [-0.73, 8.58, 20.48], [-2.23, 11.02, 21.34], [-0.74, 13.48, 22.26], [-2.24, 8.57, 23.06], [-0.74, 11.01, 23.97], [2.24, 3.67, 2.78], [0.74, 1.22, 3.7], [2.24, 6.12, 4.49], [0.73, 3.65, 5.41], [2.22, 1.21, 6.26], [0.73, 6.07, 7.12], [2.22, 3.65, 7.96], [0.74, 1.17, 8.9], [2.21, 6.07, 9.64], [0.68, 3.59, 10.56], [2.22, 1.19, 11.58], [0.64, 6.05, 12.07], [2.22, 3.5, 13.41], [0.74, 6.12, 14.62], [2.31, 1.28, 15.25], [0.75, 3.73, 16.2], [2.29, 6.19, 16.98], [0.78, 1.21, 17.91], [2.28, 3.7, 18.76], [0.76, 6.12, 19.62], [2.26, 1.27, 20.49], [0.77, 3.69, 21.35], [2.26, 6.15, 22.26], [0.76, 1.24, 23.06], [2.25, 3.68, 23.97], [2.24, 11.0, 2.78], [0.74, 8.55, 3.69], [2.24, 13.45, 4.49], [0.74, 10.98, 5.41], [2.23, 8.52, 6.27], [0.72, 13.41, 7.13], [2.21, 10.97, 7.98], [0.7, 8.51, 8.89], [2.2, 13.41, 9.68], [0.75, 10.94, 10.58], [2.17, 8.46, 11.52], [0.77, 13.39, 12.14], [2.23, 10.62, 13.48], [0.73, 13.42, 14.65], [0.84, 10.94, 16.17], [2.26, 13.45, 17.09], [0.81, 8.54, 17.83], [2.26, 11.05, 18.83], [0.77, 13.45, 19.66], [2.26, 8.58, 20.5], [0.75, 11.02, 21.36], [2.26, 13.47, 22.26], [0.76, 8.57, 23.06], [2.25, 11.01, 23.98], [5.23, 11.0, 2.78], [3.73, 8.56, 3.69], [5.22, 13.45, 4.49], [3.73, 10.96, 5.43], [5.22, 8.53, 6.27], [3.72, 13.41, 7.11], [5.22, 10.97, 7.97], [3.72, 8.55, 8.84], [5.21, 13.4, 9.66], [3.69, 10.94, 10.62], [5.23, 8.47, 11.6], [3.7, 13.37, 12.11], [5.24, 10.76, 13.36], [3.75, 13.42, 14.63], [5.39, 8.69, 15.4], [3.73, 10.94, 16.13], [5.22, 13.44, 17.09], [3.72, 8.62, 17.88], [5.26, 11.0, 18.78], [3.76, 13.46, 19.65], [5.25, 8.58, 20.51], [3.75, 11.02, 21.35], [5.26, 13.48, 22.27], [3.75, 8.57, 23.07], [5.24, 11.01, 23.97], [-2.35, 13.16, 12.12]]}, "run_times": ["search for forms and paths on the learned potential PET-MAD, 2 runs (239 atoms): 41 to 13,239 s each on 16 vCPUs (AMD EPYC, AMD EPYC 9755).", "r²SCAN relaxations of forms, paths and saddles in the DFT code, 48 runs (239 atoms): 13 to 170 s each on one H100.", "force constants on the learned potential PET-MAD, from which DFT's optimiser starts, 44 runs (239 atoms): 64 to 320 s each on 8 vCPUs (AMD EPYC, AMD EPYC 9755, Intel Xeon).", "search for forms and paths on the learned potential PET-MAD, 17 runs (127 to 239 atoms): 2 to 2,171 s each on 8 vCPUs (AMD EPYC, AMD EPYC 9755, Intel Xeon).", "r²SCAN relaxations of forms, paths and saddles in the DFT code (239 atoms): 5,854 s on 16 vCPUs (Intel Xeon Platinum 8259CL).", "r²SCAN single point, with a search for lower electronic states, in the DFT code, 10 runs (239 atoms): 53 to 89 s each on one H100.", "PBEsol stresses of the perfect crystal, for its lattice, in the DFT code (2 atoms): 5 s on 16 vCPUs (AMD EPYC).", "PBEsol single point, with a search for lower electronic states, in the DFT code, 3 runs (239 atoms): 36 to 39 s each on one H100.", "RPBE stresses of the perfect crystal, for its lattice, in the DFT code (2 atoms): 5 s on 16 vCPUs (AMD EPYC).", "RPBE single point, with a search for lower electronic states, in the DFT code, 3 runs (239 atoms): 38 to 40 s each on one H100.", "r²SCAN single point, with a search for lower electronic states, in the DFT code, in which at least one calculation stopped for want of memory (240 atoms): 1,612 s on 16 vCPUs (AMD EPYC).", "r²SCAN single point, with a search for lower electronic states, in the DFT code (240 atoms): 59 s on one H200.", "PBEsol single point, with a search for lower electronic states, in the DFT code, 2 runs (128 to 240 atoms): 151 to 1,224 s each on 16 vCPUs (AMD EPYC).", "RPBE single point, with a search for lower electronic states, in the DFT code, 2 runs (128 to 240 atoms): 141 to 1,173 s each on 16 vCPUs (AMD EPYC).", "r²SCAN relaxations of forms, paths and saddles in the DFT code, 6 runs (127 atoms): 320 to 1,824 s each on 8 vCPUs (AMD EPYC).", "r²SCAN single point, with a search for lower electronic states, in the DFT code, 4 runs (127 to 128 atoms): 266 to 416 s each on 16 vCPUs (AMD EPYC).", "PBEsol single point, with a search for lower electronic states, in the DFT code, 2 runs (127 atoms): 20 to 23 s each on one H200.", "RPBE single point, with a search for lower electronic states, in the DFT code, 2 runs (127 atoms): 18 to 23 s each on one H200."]}